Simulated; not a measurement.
{"formula": "ZnNiF5", "space_group": "C2/c", "property": "Bader charges", "method": {"name": "r²SCAN+U (U = 2.4 eV on Ni), with Bader's analysis of the density", "program": "our DFT code", "known_error": "In our tests on over 100 crystals, our DFT code's and VASP's mean charges of an element differed by 0.01 e in the median, and by about 0.3 e at most, in perchlorates, where our DFT code's match a calculation with all the electrons."}, "notes": ["Sites are numbered by element in the order of the structure's list, and are given only where an element's atoms differ by 0.05 e or more.", "A Bader charge is not an oxidation state: in a salt it's usually smaller, and in an alloy it also counts how the atoms share the space.", "Our own script averages the atoms' charges, and gives any maximum of the density on a bond between two like atoms of a non-metal or metalloid to those atoms.", "The remaining notes are on the crystal's structure and ground state.", "In our tests on five chlorides and bromides, the gap in r²SCAN with a U was up to 1.5 eV too narrow. We have tested no fluoride, whose gap may be several eV too narrow.", "r²SCAN+U can choose the wrong magnetic order, or give one to a crystal that really has none."], "structure": {"cell": {"a": 8.379, "b": 5.846, "c": 7.504, "beta": 117.64}, "sites": [["Zn", "4e", 0, 0.4667, 0.25], ["Ni", "4a", 0, 0, 0], ["F", "4e", 0, 0.123, 0.25], ["F", "8f", 0.0352, 0.2993, 0.9596], ["F", "8f", 0.239, 0.0482, 0.64]], "relaxed_in": "r²SCAN+U (U = 2.4 eV on Ni)", "starting_structure": "a calculated one from the Materials Project"}, "values": {"mean_charges_e": {"Zn": 1.59, "Ni": 1.77, "F": -0.67}, "charges_of_unlike_sites_e": {"F1": -0.71, "F2": -0.67, "F3": -0.66}, "mean_basin_volumes_Å3": {"Zn": 8.6, "Ni": 7.2, "F": 13.1}}, "ground_state": {"method": "r²SCAN+U", "program": "our DFT code", "energy_above_hull_meV_per_atom": 31, "magnetic_order": "antiferromagnetic"}, "run_times": {"this_property": ["Our DFT code, r²SCAN+U single point with Bader charges (28 atoms, 144 k-points, spin-polarised): 85 s on 16 vCPUs (AMD EPYC)."]}}